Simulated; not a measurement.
{"formula": "RbLaBe2F8", "space_group": "R-3", "property": "band gap", "method": {"name": "HSE06, without phonons or spin–orbit coupling, but for the values that name the coupling", "program": "dft"}, "notes": ["HSE06's band edges were sought on its k-mesh, at points where the ground state's bands lie at or near their edges, and where its own levels pointed to a narrower gap. So a place that symmetry doesn't fix is usually taken from those bands, and is only rough.", "Coordinates of k are in the reciprocal axes of the conventional cell."], "caution": "The crystal's structure or ground state is in some doubt; see the notes after the results.", "structure": {"cell": {"a": 5.149, "c": 22.693}, "sites": [["Rb", "3a", 0, 0, 0], ["La", "3b", 0, 0, 0.5], ["Be", "6c", 0, 0, 0.2542], ["F", "6c", 0, 0, 0.3192], ["F", "18f", 0.0174, 0.2899, 0.7735]], "relaxed_in": "r²SCAN", "starting_structure": "a calculated one from the Alexandria database"}, "values": {"band_gap_eV": 8.87, "gap_type": "indirect, but nearly direct", "valence_top_at": "Γ", "conduction_bottom_at": "near k = (0.31, 0.31, 0.81)", "least_direct_gap_eV": 8.9, "least_direct_gap_at": "Γ", "band_gap_with_spin_orbit_eV": 8.78}, "ground_state": {"method": "r²SCAN", "program": "dft", "energy_above_hull_meV_per_atom": 69, "band_gap_eV": 6.07, "magnetic_order": "none"}, "notes_on_the_results": {"notes": ["The gap with spin–orbit coupling is HSE06's, less the 0.09 eV that the coupling takes from the gap in r²SCAN on this structure.", "The remaining notes are on the crystal's structure and ground state.", "Started from a learned potential's guess instead, DFT relaxes the crystal into another form, with space group R-3 and 14.30 Å³ per atom, which is 29 meV per atom lower, and which the energy above the hull doesn't count."], "on_the_method": {"known_error": "In our tests on 19 halides to which it gave over 6 eV, HSE06 was 2 eV narrower than the measured gap on average."}}, "run_times": {"this_property": ["HSE06 single point with band energies (12 atoms, 32 k-points, bands at 2 k-points): 14 s on 16 vCPUs (Intel Xeon).", "r²SCAN+SOC single point with band energies (12 atoms, 49 k-points, with a search for the band edges over many further k-points): 11 s on 16 vCPUs (Intel Xeon).", "Together these used 6.7 vCPU-minutes.", "Of these, the runs added for a study of the band edges with spin–orbit coupling (methods run: r²SCAN+SOC) used 2.9 vCPU-minutes.", "A calculation may also rest on runs that weren't added for it."]}}